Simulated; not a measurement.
{"formula": "AgSbSO2F6", "space_group": "P2_1/c", "property": "Bader charges", "method": {"name": "r²SCAN, with Bader's analysis of the density", "program": "our DFT code", "known_error": "In our tests on over 100 crystals, our DFT code's and VASP's mean charges of an element differed by 0.01 e in the median, and by about 0.3 e at most, in perchlorates, where our DFT code's match a calculation with all the electrons."}, "notes": ["A Bader charge is not an oxidation state: in a salt it's usually smaller, and in an alloy it also counts how the atoms share the space.", "Our own script averages the atoms' charges, and gives any maximum of the density on a bond between two like atoms of a non-metal or metalloid to those atoms.", "The values leave out spin–orbit coupling.", "The remaining notes are on the crystal's structure and ground state.", "r²SCAN puts Cu's and Ag's filled d levels too high, so such a compound's gap is typically 1 to 2 eV too narrow, and can close.", "With spin–orbit coupling a gap in r²SCAN is usually too narrow, so it needn't be nearer the real one than the gap without."], "caution": "The crystal's structure or ground state is in some doubt; see the notes after the results.", "structure": {"cell": {"a": 7.535, "b": 8.099, "c": 13.231, "beta": 123.58}, "sites": [["Ag", "4e", 0.2068, 0.2426, 0.4666], ["Sb", "4e", 0.132, 0.7407, 0.3742], ["S", "4e", 0.5019, 0.575, 0.7259], ["O", "4e", 0.3639, 0.0459, 0.6449], ["O", "4e", 0.4174, 0.0707, 0.1508], ["F", "4e", 0.0789, 0.6925, 0.4958], ["F", "4e", 0.0698, 0.5344, 0.881], ["F", "4e", 0.1588, 0.2008, 0.2479], ["F", "4e", 0.1745, 0.714, 0.7481], ["F", "4e", 0.2005, 0.5146, 0.3747], ["F", "4e", 0.4245, 0.7188, 0.9928]], "relaxed_in": "r²SCAN", "starting_structure": "a calculated one from the Materials Project"}, "values": {"mean_charges_e": {"Ag": 0.88, "Sb": 3.39, "S": 2.51, "O": -1.24, "F": -0.72}, "mean_basin_volumes_Å3": {"Ag": 19.1, "Sb": 8.2, "S": 14.1, "O": 17.1, "F": 15.3}}, "ground_state": {"method": "r²SCAN", "program": "our DFT code", "energy_above_hull_meV_per_atom": 1, "magnetic_order": "none"}, "notes_on_the_results": {"notes": ["The remaining notes are on the crystal's structure and ground state.", "The ground state's band edges weren't searched for again with spin–orbit coupling, so its gap with that may be too wide."]}, "run_times": {"this_property": ["Our DFT code, r²SCAN single point with Bader charges (44 atoms, 60 k-points): 37 s on 16 vCPUs (AMD EPYC)."]}}